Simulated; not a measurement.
{"formula": "BaMgO2", "space_group": "P3_121", "property": "orbital make-up of the electronic states", "method": {"name": "r²SCAN, with Löwdin's projections of the states", "program": "our DFT code", "known_error": "In our tests on 61 crystals, our DFT code and VASP agreed within 0.05 eV on a centre and 1 point on a share nine times in ten, but another choice of orbitals often changes a share by 10 to 60% of itself, and typically moves a centre by 0.1 eV, or by 0.3 for an early metal's d and 0.7 for a metal's p."}, "notes": ["Our DFT code projects the states on free atoms' orbitals, made orthogonal by Löwdin's method, and our own script averages over energy, so counts and shares are approximate.", "A shell's centre is the mean energy of the middle 80% of its filled states, over all its element's atoms, and its marks are the means around their 10% and 90% points. Its count includes its share of the bonds, so a formally empty shell has one too.", "What a shell has below the lowest energy that is counted, as in the 2s bands of N, O and F, is left out, so its count can be short.", "Energies are from the valence-band top, and states are counted down to −12 eV, or −17 for Ba 5p. A shell may have gaps between its marks, so its centre is a mean and needn't be a level. Weight in a distant band can pull a mark far out, and the centre too.", "The shares of the highest filled and the lowest empty state are means over any states that are degenerate with them. Those within 0.3 eV can differ, since a flatter band nearby can outweigh that state.", "The empty d shell of Ba is projected on for the shares, and not for the counts.", "The d shell of Ba is wide enough to take in part of the neighbours' states, so its weight in the filled states can be too high.", "These states are calculated without spin–orbit coupling, which would split Ba 5p.", "The remaining notes are on the crystal's structure and ground state.", "The gap in r²SCAN is typically 20 to 30% too narrow, by our tests."], "caution": "Some of these results are doubtful; see the notes after them.", "values": {"filled_shells": {"Ba 5p": {"electrons_per_atom": 6.0, "centre_eV": -10.53, "lower_mark_eV": -10.8, "upper_mark_eV": -10.1}, "O 2p": {"electrons_per_atom": 5.5, "centre_eV": -0.99, "lower_mark_eV": -2.3, "upper_mark_eV": -0.2}}, "shares_within_0.3_eV_of_the_valence_band_top_percent": {"O 2p": 92, "Ba 5d": 4, "the rest": 4}, "shares_within_0.3_eV_of_the_conduction_band_bottom_percent": {"Ba 5d": 18, "O 2p": 7, "the rest": 75}, "shares_of_the_highest_filled_state_percent": {"O 2p": 94, "Ba 5d": 3, "the rest": 3}, "shares_of_the_lowest_empty_state_percent": {"Ba 5d": 15, "O 2p": 5, "the rest": 80}}, "structure": {"cell": {"a": 5.901, "c": 6.753}, "sites": [["Ba", "3a", 0.3453, 0, "1/3"], ["Mg", "3b", 0.4248, 0, "5/6"], ["O", "6c", 0.1308, 0.702, 0.9599]], "relaxed_in": "r²SCAN", "starting_structure": "a calculated one from the Materials Project"}, "ground_state": {"method": "r²SCAN", "program": "our DFT code", "energy_above_hull_meV_per_atom": 55, "magnetic_order": "none"}, "notes_on_the_results": {"notes": ["The highest energy at which Ba 5p holds most of the states is −10.23 eV, and the next band begins 7.15 eV above that.", "The rest of the states lies in shells that aren't named, such as most elements' outer s, or in no orbital, as between the atoms. At the conduction-band bottom it is so large that the named shells are a poor description. Most metals' empty p shells aren't projected on, so their neighbours' counts and shares take in part of that weight."]}, "run_times": {"this_property": ["Our DFT code, r²SCAN single point with density of states, 2 runs (12 atoms, 100 k-points, 968-point k-mesh for the density of states): 17 to 25 s each on 16 vCPUs (AMD EPYC).", "Of these, the runs added for the analysis of the shells (methods run: r²SCAN) used 4.5 vCPU-minutes.", "Of these, the runs added for the analysis of the band edges (methods run: r²SCAN) used 6.7 vCPU-minutes.", "A calculation may also rest on runs that weren't added for it."]}}